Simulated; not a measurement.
{"formula": "Na2CaVO(PO4)2", "space_group": "Pnma", "property": "band gap", "method": {"name": "HSE06, without phonons or spin–orbit coupling", "program": "dft", "known_error": "In our tests on seven magnetic oxides of Ti or V, HSE06's gap was 0.9 to 2.2 eV wider than the measured one."}, "notes": ["The least direct gap is taken within one spin.", "HSE06's band edges were sought on its k-mesh, at points where the ground state's bands lie at or near their edges, and where its own levels pointed to a narrower gap. So a place that symmetry doesn't fix is usually taken from those bands, and is only rough.", "Excitations within a partly filled d shell can absorb light far below this gap.", "Coordinates of k are in the reciprocal axes of the conventional cell.", "The remaining notes are on the crystal's structure and ground state.", "r²SCAN+U can choose the wrong magnetic order, or give one to a crystal that really has none.", "A U can give moments to a compound with one d electron that really has none, as it does the metal SrVO₃, and VO₂, whose ions really pair."], "caution": "The crystal's structure or ground state is in some doubt; see the notes after the results.", "values": {"band_gap_eV": 4.05, "gap_type": "indirect", "valence_top_at": "zone-boundary point k = (0.5, 0, 0.5)", "conduction_bottom_at": "zone-boundary point k = (0, 0.5, 0.5)", "least_direct_gap_eV": 4.11, "least_direct_gap_at": "near k = (0, 0.4, 0.33)", "sizes_of_the_largest_moments_within_atomic_spheres_μB": {"V": 0.73, "O": 0.11}}, "structure": {"cell": {"a": 10.51, "b": 6.565, "c": 10.047}, "sites": [["Na", "8d", 0.2134, 0.003, 0.1343], ["Ca", "4c", 0.0603, 0.25, 0.4109], ["V", "4c", 0.0329, 0.25, 0.8068], ["P", "4c", 0.321, 0.25, 0.9181], ["P", "4c", 0.4098, 0.25, 0.3639], ["O", "4c", 0.1105, 0.25, 0.6682], ["O", "4c", 0.1746, 0.25, 0.9359], ["O", "4c", 0.2745, 0.25, 0.3056], ["O", "4c", 0.3559, 0.25, 0.7697], ["O", "4c", 0.4073, 0.25, 0.5162], ["O", "8d", 0.0122, 0.5646, 0.8088], ["O", "8d", 0.124, 0.564, 0.4883]], "relaxed_in": "r²SCAN+U (U = 1 eV on V)", "starting_structure": "a measured one from the Crystallography Open Database"}, "ground_state": {"method": "r²SCAN+U", "program": "dft", "energy_above_hull_meV_per_atom": 0, "band_gap_eV": 2.35, "magnetic_order": "ferromagnetic", "kind_of_order_is_decided_in_this_method": false}, "notes_on_the_results": {"notes": ["Both edges belong to the majority spin.", "The remaining notes are on the crystal's structure and ground state.", "The magnetic order is undecided, since the lowest states are too close to rank with confidence."]}, "run_times": {"this_property": ["HSE06 single point with band energies (60 atoms, 12 k-points, bands at 7 k-points, spin-polarised): 96 s on 32 vCPUs (AMD EPYC)."]}}